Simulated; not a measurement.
{"formula": "Ta9VO25", "space_group": "I-4", "property": "piezoelectric response", "method": {"name": "r²SCAN, from the Berry phases and stresses of strained cells, the Born charges and the vibrations at Γ, at 0 K", "program": "dft", "known_error": "In our tests of r²SCAN on three crystals like wurtzite, d₃₃ was 2 to 20% from the measured one, and a soft crystal's coefficients, or those whose electrons' and atoms' parts largely cancel, can be much further off."}, "notes": ["The coefficients are the independent ones of one domain, in Voigt's notation, with x along a and y in the plane of a and b. e is for a held strain, and d for a free crystal.", "The values leave out spin–orbit coupling.", "The remaining notes are on the crystal's structure and ground state.", "In our tests on thirteen oxides of pentavalent V, the gap in r²SCAN was from 13% narrower than the measured one to 30% wider, and more often wider."], "structure": {"cell": {"a": 15.733, "c": 3.828}, "sites": [["Ta", "2a", 0, 0, 0], ["Ta", "8g", 0.1033, 0.2201, 0.9982], ["Ta", "8g", 0.1184, 0.6764, 0.997], ["V", "2c", 0, 0.5, 0.25], ["O", "2b", 0, 0, 0.5], ["O", "8g", 0.0113, 0.7211, 0.9953], ["O", "8g", 0.0521, 0.1157, 0], ["O", "8g", 0.0562, 0.4274, 0.4887], ["O", "8g", 0.1128, 0.2524, 0.4973], ["O", "8g", 0.1475, 0.6585, 0.5023], ["O", "8g", 0.1766, 0.7833, 0.0066]], "relaxed_in": "r²SCAN", "starting_structure": "a calculated one from the Materials Project"}, "values": {"largest_longitudinal_e_C_per_m2": 0.17, "largest_longitudinal_d_pC_per_N": 0.9, "largest_shear_d_pC_per_N": 1.7, "size_of_hydrostatic_d_pC_per_N": 0.0, "largest_longitudinal_g_mV_m_per_N": 2.5, "largest_thickness_coupling_k2_percent": 0.0, "largest_shear_thickness_coupling_k2_percent": 0.1, "largest_clamped_film_e31f_C_per_m2": 0.25, "largest_harvesting_figure_GPa": 0.1, "e_C_per_m2": {"e14": 0.07, "e15": -0.07, "e31": -0.16, "e36": 0.19}, "d_pC_per_N": {"d14": 1.3, "d15": -1.2, "d31": -0.4, "d36": 1.0}, "elastic_constants_GPa": {"C11": 317, "C12": 96.0, "C13": 122, "C33": 381, "C44": 55.6, "C66": 135, "C16": -67.2}}, "ground_state": {"method": "r²SCAN", "program": "dft", "energy_above_hull_meV_per_atom": 0, "magnetic_order": "none"}, "notes_on_the_results": {"notes": ["The longitudinal e is largest in size along (x, y, z) = (0.34, 0.74, 0.58), at +0.17 C/m². Of that, +0.05 comes from the electrons with the atoms held, and +0.12 from the atoms' shifts, to which the vibration at 169 cm⁻¹ (48% Ta and 46% O, by kinetic energy) gives +0.17.", "A plate's most nearly longitudinal thickness vibration has a coupling k² of under 0.1%, however the plate is cut. A shear thickness vibration's k² is up to 0.1%, with the normal along (x, y, z) = (−0.22, 0.60, 0.77).", "In a film that its substrate holds in the plane, the transverse coefficient e₃₁,f, which is the charge on its faces for a stretch in the plane, is up to 0.25 C/m² in size, with the film's normal along c. The harvesting figure e₃₁,f²/ε is up to 0.1 GPa, with the normal along c, where the film's relative permittivity is 56.2.", "In size, the largest longitudinal d is 0.9 pC/N, along (x, y, z) = (0.33, 0.75, 0.58). The largest voltage coefficient g of a plate with electrodes on its faces, which is d over the free crystal's permittivity, both along its normal, is 2.5 mV m/N, along (x, y, z) = (0.35, 0.78, 0.51). The largest shear coefficient of any cut is 1.7 pC/N in size, with the field along (x, y, z) = (0.39, 0.92, 0.00), and the shear in a plane that contains the field. The crystal isn't polar, so an equal pressure on all sides gives no polarisation."]}, "run_times": {"this_property": ["r²SCAN DFPT Γ-point phonons, permittivity and Born charges with their ground state (35 atoms, 24 k-points, 160-point k-mesh for the field's response in a reduced basis): 72 min on 16 vCPUs (AMD EPYC).", "r²SCAN single point with Berry-phase polarisation, 5 runs (35 atoms, 7×7×7 k-mesh): 2.7 to 12 min each on 16 vCPUs, summing to 34 min.", "Together these used 28 vCPU-hours."]}}